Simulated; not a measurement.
{"formula": "Ni3Ge2S2", "space_group": "R-3m", "property": "orbital make-up of the electronic states", "method": {"name": "r²SCAN, with Löwdin's projections of the states", "program": "our DFT code", "known_error": "In our tests on 61 crystals, our DFT code and VASP agreed within 0.05 eV on a centre and 1 point on a share nine times in ten, but another choice of orbitals often changes a share by 10 to 60% of itself, and typically moves a centre by 0.1 eV, or by 0.3 for an early metal's d and 0.7 for a metal's p."}, "notes": ["Our DFT code projects the states on free atoms' orbitals, made orthogonal by Löwdin's method, and our own script averages over energy, so counts and shares are approximate.", "A shell's centre is the mean energy of the middle 80% of its filled states, over all its element's atoms, and its marks are the means around their 10% and 90% points. Its count includes its share of the bonds, so a formally empty shell has one too.", "Energies are from the Fermi level, and states are counted down to −12 eV, or −17 for Ge 4s, Ge 4p and S 3p. A shell may have gaps between its marks, so its centre is a mean and needn't be a level. Weight in a distant band can pull a mark far out, and the centre too.", "Densities of states are of both spins, and are converged to about 5%, except beside narrow peaks and in dips. Those at the Fermi level are averaged over about 0.1 eV, so beside a steep edge they take in its tail.", "The rest of the states lies in shells that aren't named, such as most elements' outer s, or in no orbital, as between the atoms. Most metals' empty p shells aren't projected on, so their neighbours' counts and shares take in part of that weight."], "values": {"filled_shells": {"Ni 3d": {"electrons_per_atom": 8.8, "centre_eV": -2.22, "lower_mark_eV": -4.4, "upper_mark_eV": -0.8}, "Ge 4s": {"electrons_per_atom": 1.7, "centre_eV": -8.34, "lower_mark_eV": -10.1, "upper_mark_eV": -2.2}, "Ge 4p": {"electrons_per_atom": 2.5, "centre_eV": -3.95, "lower_mark_eV": -8.6, "upper_mark_eV": -1.3}, "S 3p": {"electrons_per_atom": 4.5, "centre_eV": -4.69, "lower_mark_eV": -7.7, "upper_mark_eV": -1.3}}, "states_at_the_fermi_level_per_eV_per_atom": 0.59, "mean_states_per_eV_per_atom_in_ranges_from_the_fermi_level": {"−1.5 to 0 eV": 0.87, "−0.3 to 0 eV": 0.73, "0 to 0.3 eV": 0.34, "0 to 1.5 eV": 0.32}, "shares_at_the_fermi_level_percent": {"Ni 3d": 59, "S 3p": 19, "Ge 4p": 9, "Ge 4s": 8, "the rest": 6}, "states_at_the_fermi_level_per_eV_per_atom_of_its_element": {"Ni 3d": 0.81, "Ge 4s": 0.16, "Ge 4p": 0.18, "S 3p": 0.39}}, "structure": {"cell": {"a": 5.328, "c": 12.39}, "sites": [["Ni", "9d", 0.5, 0, 0.5], ["Ge", "3a", 0, 0, 0], ["Ge", "3b", 0, 0, 0.5], ["S", "6c", 0, 0, 0.2869]], "relaxed_in": "r²SCAN", "starting_structure": "a calculated one from the Alexandria database"}, "ground_state": {"method": "r²SCAN", "program": "our DFT code", "energy_above_hull_meV_per_atom": 141, "magnetic_order": "none"}, "notes_on_the_results": {"notes": ["Within 1.5 eV of the Fermi level the density of states, per eV and atom and averaged over about 0.1 eV, is highest (2.10) at −1.40 eV. It stays above half of that from −1.83 to −1.18 eV, which reaches beyond those 1.5 eV. Within 1.5 eV of the Fermi level it is lowest (0.12) at −0.85 eV."]}, "run_times": {"this_property": ["Our DFT code, r²SCAN single point with density of states (7 atoms, 8×8×8 k-mesh, 15×15×15 k-mesh for the density of states): 15 s on 16 vCPUs (AMD EPYC)."]}}